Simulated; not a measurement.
{"formula": "AgVO3·H2O", "space_group": "Pnma", "property": "point defect", "of": {"defect": "Ni on V's site"}, "method": {"name": "r²SCAN+rVV10 supercell at one k-point, searched from several starting structures in PBEsol, corrected for its size, and set against HSE06's band edges", "program": "VASP 6.6.1, with our DFT code for the band edges and the permittivity, and pydefect 0.10.1 for the correction", "known_error": "Twenty-nine levels of Ti to Cu, nearly all in tetrahedral semiconductors, were 0.2 eV from measured ones on average, but both in gaps of over 3.5 eV were 0.8 too high; formation energies were 0.5 eV off for Schottky and Frenkel pairs, nearly all in halides, and a like calculation of neutral oxygen vacancies was 0.8 eV off."}, "notes": ["Charges from +1 to −3 were calculated, in a supercell of 128 atoms whose images lie 9.9 Å apart. There, at one mean-value k-point, away from Γ, VASP relaxed 25 defect structures with PBEsol, and then, with r²SCAN+rVV10, the best at each charge that the defect held. A relaxation stops, often at its first step in the second functional, once it is predicted to gain under 4 meV more in the first or 8 meV in the second, and that gain is counted. One that runs out of steps may have up to 50 meV left. The size correction (after Kumagai and Oba) uses a static permittivity taken as 6.3 to 14.6 by axis. In our DFT code's perturbation theory with r²SCAN a polar vibration is too near zero in frequency to fix the permittivity, and that vibration is taken as real and very soft.", "Only the nearest neighbours are listed, so longer bonds may be left out.", "The remaining notes are on the crystal's structure and ground state.", "r²SCAN+rVV10 puts Cu's and Ag's filled d levels too high, so such a compound's gap is typically 0.8 to 1.5 eV too narrow, and can close."], "caution": "Some of these results are doubtful; see the notes after them.", "values": {"stable_charges": null, "transition_levels": null, "formation_energy_with_fermi_level_at_valence_band_top_eV": null, "formation_energy_with_fermi_level_in_mid_gap_eV": null}, "structure": {"cell": {"a": 6.565, "b": 3.69, "c": 15.382}, "sites": [["Ag", "4c", 0.0861, 0.25, 0.0941], ["V", "4c", 0.3804, 0.25, 0.9387], ["O", "4c", 0.0842, 0.25, 0.4685], ["O", "4c", 0.1243, 0.25, 0.9453], ["O", "4c", 0.1995, 0.25, 0.2282], ["O", "4c", 0.4513, 0.25, 0.8372], ["H", "8d", 0.1427, 0.0449, 0.2608]], "relaxed_in": "r²SCAN+rVV10", "starting_structure": "a measured one from the Crystallography Open Database"}, "ground_state": {"method": "r²SCAN+rVV10", "program": "our DFT code", "energy_above_hull_meV_per_atom": 57, "magnetic_order": "none"}, "notes_on_the_results": {"notes": ["The band edges are HSE06's, by our DFT code, 3.3 eV apart. Aligned by the mean electrostatic potential, HSE06's valence-band top lies 0.73 eV below r²SCAN+rVV10's, and its conduction-band bottom 0.57 eV above r²SCAN+rVV10's, whose gap is 2.04 eV with the supercell's settings. Unless it is said below, a deep level stays put while those edges move, so its depth changes by that edge's shift.", "The defect's levels aren't settled, since at a charge of −3 the whole cell rearranged. Started from the same rearrangement, the perfect supercell gains nothing that matters in PBEsol, so the rearrangement is the defect's own, and reaches too far for this cell.", "The study goes on without counting those runs of the defect, so none of the numbers below is settled. That leaves no calculated state at a charge of −3, though one there may be stable. It may lie far lower, so any formation energy below may be far too high, and any charge beyond those that were calculated is a guess. As the Fermi level rises through the gap, the defect's charge goes from +1 to 0, then −1, then −2. (+1/0) lies 0.86 eV above the valence-band top and 2.47 eV below the conduction-band bottom. (0/−1) lies 1.57 eV above the valence-band top and 1.76 eV below the conduction-band bottom. (−1/−2) lies 2.15 eV above the valence-band top and 1.19 eV below the conduction-band bottom.", "At a charge of −2, with three unpaired electrons and 64% of the atoms' spin on one Ni, it has 5 O at 1.81 to 2.00 Å, where V had 5 O at 1.63 to 1.96 Å, and lies 0.5 Å off the site, and 2 Ag atoms have moved 0.8 Å towards the defect's site. At a charge of −1, with two unpaired electrons and 77% of the atoms' spin on one Ni, one O and one Ag, it has 5 O at 1.81 to 1.95 Å, where V had 5 O at 1.63 to 1.96 Å, and lies 0.5 Å off the site, and 2 Ag atoms have moved 1.0 to 1.2 Å off their sites. At a charge of 0, with one unpaired electron and 69% of the atoms' spin on one Ni, it has 5 O at 1.84 to 1.94 Å, where V had 5 O at 1.63 to 1.96 Å, and lies 0.5 Å off the site, and 2 Ag atoms have moved 1.0 to 1.3 Å off their sites. At a charge of +1, with four unpaired electrons and 43% of the atoms' spin on one Ni and one O, it has 5 O at 1.78 to 1.98 Å, where V had 5 O at 1.63 to 1.96 Å, and 2 H atoms have moved 1.5 Å off their sites.", "Formation energy, not settled: 2.95 eV with the Fermi level in mid-gap (2.18 eV at the valence-band top and 0.09 eV at the conduction-band bottom), under the conditions of growth that favour the defect most, with chemical potentials, counted from the elements at 0 K, of −1.72 eV for Ni and −6.12 eV for V, in equilibrium with elemental Ag, O₂ gas at 1000 K and 1 bar, solid AgVO₃ from the Materials Project and solid NiV₂O₆ from the Materials Project. These energies put the crystal 57 meV per atom above its competing phases of other formulas, so it is taken as level with them, which narrows the chemical potentials' range or fixes them.", "At a charge of 0 the defect can capture an electron from the conduction-band bottom, which frees 1.76 eV. Its luminescence isn't settled, since its levels aren't, so these numbers are only for information. The atoms then move, by 5.2 amu^½ Å in mass-weighted distance, and give 0.68 eV to phonons, so the emission peaks at 1.08 eV. Of that relaxation, 0.25 eV is the correction for the cell's size, mostly for the ions' polarisation beyond it. The motion and its forces are only those within the cell. By the forces that set off that motion, the phonons' mean energy is 93 meV, and so the Huang–Rhys factor is 7.3. That makes the band 0.59 eV wide at half its height in the cold, and 0.61 eV at 300 K. The two states' parabolas cross 0.43 eV up, which is the classical barrier to capture without light. Any error in HSE06's gap passes into these energies.", "Where Ni has a partly filled d or f shell, its levels are less sure, since r²SCAN misplaces such a shell. The spin isn't settled, since with three unpaired electrons the charge of 0 lies only about 0.01 eV higher than with one; and with four unpaired electrons the charge of −1 lies only about 0.01 eV higher than with two.", "These further numbers aren't settled. A state at a charge of −3 isn't counted, since the whole cell rearranged. If it is counted, then by r²SCAN+rVV10's own states, at +1, 0, −1, −2 and −3, (0/−3) lies 1.54 eV above the valence-band top. The formation energy in mid-gap is then 2.66 eV, under the conditions of growth that favour the defect most.", "The remaining notes are on the crystal's structure and ground state.", "The crystal's relaxation moved far from the starting structure.", "Its volume ends 9% smaller and its cell's a ends 8% shorter than in the measured structure from which it began. The calculation leaves out thermal and zero-point expansion."]}, "run_times": {"this_property": ["Our DFT code, r²SCAN single point (32 atoms, 24 k-points): 12 s on 4 vCPUs (AMD EPYC).", "Our DFT code, r²SCAN single point (32 atoms, 108 k-points): 17 s on 16 vCPUs (AMD EPYC).", "Our DFT code, r²SCAN single point with band energies, 3 runs (32 atoms, 24 k-points): from 10 s (bands at 25 k-points) to 14 s (bands at 36 k-points) on 16 vCPUs (AMD EPYC), summing to 38 s.", "Our DFT code, HSE06 single point with band energies (32 atoms, 24 k-points, bands at 3 k-points): 2.7 min on 16 vCPUs (AMD EPYC).", "Our DFT code, r²SCAN single point with band energies (32 atoms, 64 k-points, bands at 4 k-points): 9 s on 16 vCPUs (AMD EPYC).", "Our DFT code, r²SCAN DFPT Γ-point phonons, permittivity and Born charges with their ground state (32 atoms, 40 k-points, further k-points of its own for the field's response): 76 s on 16 vCPUs (AMD EPYC).", "pydefect, finite-size charge corrections, 30 runs: 2 to 5 s each on 4 vCPUs, summing to 93 s.", "Its runs, timed or not, include those on the perfect crystal, and any on an element, but not those behind its hull of competing phases."]}}